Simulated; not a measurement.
{"formula": "RbSm2CuSe4", "space_group": "Cmcm", "property": "Bader charges", "method": {"name": "r²SCAN+rVV10, with Bader's analysis of the density", "program": "our DFT code", "known_error": "In our tests on ten compounds of lanthanides with 4f in the core, our DFT code's charge on the lanthanide was 0.03 to 0.08 e higher than VASP's, and no other element's differed by more."}, "notes": ["Sites are numbered by element in the order of the structure's list, and are given only where an element's atoms differ by 0.05 e or more.", "A Bader charge is not an oxidation state: in a salt it's usually smaller, and in an alloy it also counts how the atoms share the space.", "Our own script averages the atoms' charges, and gives any maximum of the density on a bond between two like atoms of a non-metal or metalloid to those atoms.", "The remaining notes are on the crystal's structure and ground state.", "Sm is calculated as trivalent, with its 4f electrons held in the core, so their moment and levels are left out. Its PAW file is pslibrary's, regenerated with an added f projector that was set by agreement with VASP.", "Sm's empty 4f level may really lie below the conduction band, and narrow the gap.", "r²SCAN+rVV10 puts Cu's and Ag's filled d levels too high, so such a compound's gap is typically 0.6 to 1.1 eV too narrow, and can close."], "structure": {"cell": {"a": 4.165, "b": 14.339, "c": 14.424}, "sites": [["Rb", "4c", 0, 0.1086, 0.25], ["Sm", "8f", 0, 0.3652, 0.0628], ["Cu", "4c", 0, 0.838, 0.25], ["Se", "4a", 0, 0, 0], ["Se", "4c", 0, 0.43, 0.25], ["Se", "8f", 0, 0.2638, 0.6132]], "relaxed_in": "r²SCAN+rVV10", "starting_structure": "a measured one from the Crystallography Open Database"}, "values": {"mean_charges_e": {"Rb": 0.8, "Sm": 1.86, "Cu": 0.34, "Se": -1.21}, "charges_of_unlike_sites_e": {"Se1": -1.33, "Se2": -1.1, "Se3": -1.21}, "mean_basin_volumes_Å3": {"Rb": 26.0, "Sm": 18.6, "Cu": 14.8, "Se": 34.3}}, "ground_state": {"method": "r²SCAN+rVV10", "program": "our DFT code", "energy_above_hull_meV_per_atom": 0, "magnetic_order_without_4f_moments": "none"}, "run_times": {"this_property": ["Our DFT code, r²SCAN+rVV10 single point with Bader charges (16 atoms, 96 k-points): 25 s on 16 vCPUs (AMD EPYC)."]}}